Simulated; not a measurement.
{"formula": "Mg2Hg", "space_group": "Pnma", "property": "optical response and colour of a metal", "method": {"name": "r²SCAN", "program": "dft", "known_error": "In our tests on 21 metals, its reflectance near 633 nm missed the measured one by 4 percentage points in the median, but by 19 to 28 in copper, TiN and AuAl₂, and in an earlier test by 38 in VN."}, "notes": ["The spectrum is that of independent particles, without local fields or spin–orbit coupling. The free electrons' damping isn't calculated, but taken as 0.1 eV. The transitions between bands are smeared by 0.1 eV, and their lifetimes, which would smooth peaks and dips, are left out.", "A reflectance is a flat surface's at normal incidence, and the colour is that of its mirror reflection in daylight. They and ε are means over polarisations. The film is free-standing and has that mean ε, and the sunlight is AM1.5G. The sphere is far smaller than the wavelength, and a value for a range is a mean over photon energy. The dip is the lowest clear local minimum from 390 to 750 nm, and its place is only rough.", "The lowest plasmon is taken as the first energy at which ε₁ rises through zero with an ε₂ under 2, or under 5 if that zero is sharp. The strongest peak of energy loss can lie far higher. Over 8 eV ε₁ often grazes zero, so the plasmon can be many eV wide, and another zero could have counted. Its energy hasn't been tested against measurement."], "structure": {"cell": {"a": 6.181, "b": 4.605, "c": 8.812}, "sites": [["Mg", "4c", 0.0449, 0.25, 0.2088], ["Mg", "4c", 0.1765, 0.25, 0.5591], ["Hg", "4c", 0.2161, 0.25, 0.882]], "relaxed_in": "r²SCAN", "starting_structure": "a measured one from the Crystallography Open Database"}, "values": {"unscreened_plasma_energy_of_free_electrons_eV": 6.4, "least_unscreened_plasma_energy_over_polarisations_eV": 6.24, "polarisation_of_plasmon_and_onset": "none, as they are those of the mean ε", "lowest_plasmon_eV": 9.94, "interband_onset_eV": null, "reflectance_percent": {"450 nm": 80, "550 nm": 77, "633 nm": 77, "650 nm": 76}, "permittivity_at_633_nm": {"ε1": -24, "ε2": 25}, "dip_in_reflectance": {"wavelength_nm": 720, "reflectance_percent": 75}, "interband_ε2": {"0.5 eV": 90, "0.75 eV": 62, "1 eV": 47, "1.25 eV": 41, "1.5 eV": 32, "2 eV": 24, "3 eV": 7.4, "5 eV": 1.4}, "plasmonic_quality_−ε1/ε2_at_633_nm": 0.93, "colour_CIELAB": {"L*": 91, "a*": 1, "b*": -2, "C*": 2}, "sunlight_absorbed_by_an_opaque_piece_percent": 21, "daylight_through_a_10_nm_film_percent": 16, "width_of_hyperbolic_range_eV": 0.0, "absorption_of_a_small_sphere_in_water_um2_per_um3": {"400 to 700 nm": 8.6, "700 to 1350 nm": 2.7}, "mean_interband_ε2_from_800_to_2500_nm": 51}, "ground_state": {"method": "r²SCAN", "program": "dft", "energy_above_hull_meV_per_atom": 0, "magnetic_order": "none"}, "notes_on_the_results": {"notes": ["The free electrons' plasma energy is 6.40 eV (6.5 along a, 6.4 along b and 6.2 along c). With the transitions between bands, the lowest plasmon lies at 9.94 eV, where the mean ε₁ rises through zero and ε₂, with the free electrons' part, is 0.73.", "The mean ε₂ of the transitions between bands is already over 1 at 0.3 eV, the lowest energy that is looked at, so no onset is given. A clear window, in which it stays under 1 just above the plasmon, is looked for only where the plasmon lies under 5 eV.", "The absorption of a small sphere of it in water has no strong, clear peak between 0.5 and 5 eV, but rises to 232 μm² per μm³ by 5 eV. The sphere's plasmon needs ε₁ near −3.5 and a small ε₂."]}, "run_times": {"this_property": ["r²SCAN single point with independent-particle optics (12 atoms, 240 k-points, 72 empty bands): 31 min on 4 vCPUs (AMD EPYC)."]}}